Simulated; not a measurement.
{"formula": "Rh", "space_group": "Fm-3m", "property": "sound speeds, the Debye temperature, and rough estimates of the thermal conductivity", "method": {"name": "Christoffel's equation for sound, starting from the crystal as relaxed in r²SCAN", "program": "VASP 6.6.1", "run_in": "r²SCAN", "by_quantity": ["Debye temperature, longitudinal speed of sound, transverse speed of sound: r²SCAN, from the elastic constants"], "in_general": "The elastic constants, from strained cells in the ground state's own method, give the speeds and the Debye temperature. Cahill's model gives the conductivity of a glass, and Slack's formula a rough one for the crystal, with no scattering calculated and the anharmonicity guessed from Poisson's ratio. In our test on 51 measured crystals, with r²SCAN's elastic constants, Slack's was typically off by a factor of 2.6, either way. The ground state's own program gives the stresses. Our own scripts fit the elastic constants to them, and apply the published formulas."}, "structure": {"cell": {"a": 3.801}, "sites": [["Rh", "4a", 0, 0, 0]], "relaxed_in": "r²SCAN", "starting_structure": "a measured one from the Crystallography Open Database"}, "values": {"longitudinal_sound_speed_of_a_polycrystal_in_km/s": 6.32, "shear_sound_speed_of_a_polycrystal_in_km/s": 3.61, "Debye_mean_of_the_sound_speeds_in_km/s": 3.99, "highest_sound_speed_in_any_direction_in_km/s": 6.6, "lowest_sound_speed_in_any_direction_in_km/s": 3.14, "acoustic_impedance_of_a_polycrystal_in_MRayl": 78.7, "Debye_temperature_from_the_elastic_constants_in_K": 496, "least_lattice_thermal_conductivity_at_300_K_by_Cahill's_model_in_W/(m_K)": 1.11, "lattice_thermal_conductivity_at_300_K_by_Slack's_formula_in_W/(m_K)": null}, "notes_on_the_results": {"notes": ["Sound, from the elastic constants by VASP's r²SCAN: in a polycrystal 6.32 km/s lengthwise and 3.61 in shear, from a bulk modulus of 282 GPa, a shear modulus of 162 GPa and a density of 12.45 g/cm³. Its acoustic impedance is 78.7 MRayl.", "The three waves' speeds in km/s are 5.98, 3.96 and 3.96 along a. Over all directions they range from 3.14 to 6.60.", "Debye temperature: 496 K, from a mean speed of 3.99 km/s, which is over the single crystal's directions and weights the slowest waves most.", "Cahill's model gives 1.11 W/(m K) at 300 K for the conductivity that its lattice would have as a glass, which is roughly the least that it could have.", "In r²SCAN it is a metal, whose electrons carry and scatter heat, so Slack's estimate is left out."]}, "run_times": {"this_calculation": ["The learned potential PET-OMat, finite-difference Hessian to precondition DFT's relaxation, 2 runs (1 atom): 1 to 2 s each on 4 vCPUs (Intel Xeon).", "VASP, r²SCAN relaxation in a fixed cell for the elastic constants, 2 runs (1 atom, 30×30×30 k-mesh, 1 step): 2.4 to 2.6 min each on 16 vCPUs (Intel Xeon).", "Together these used 81 vCPU-minutes."]}}